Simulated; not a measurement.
{"formula": "Cs2TiTe2Se", "space_group": "P-1", "property": "relaxed structure and formation energy", "method": {"name": "r²SCAN+rVV10", "program": "dft"}, "notes": ["A learned potential took the relaxation's first steps, and DFT finished it. No distortion of lower symmetry was looked for, except any that an order of spins or orbitals brings, so the crystal may be unstable against one.", "The values with spin–orbit coupling rest on a further run, with no atom moved. All the others leave it out.", "The hull is built from a list of measured and predicted phases of these elements, in the same method. Most of those were relaxed by a learned potential and then loosely by DFT, which in a few left the potential's cell as it was.", "In our tests the cohesive energies of 22 transition metals missed by 0.4 eV per atom on average, and a compound carries its elements' errors in proportion.", "A label such as Cs1 counts that element's sites, in the structure's order.", "Our list of phases has no other structure of this formula, so none was compared.", "Without spin–orbit coupling, a narrow gap in r²SCAN+rVV10 of a compound of Sb, Te, Hg or Tl can be too wide as well as too narrow."], "structure": {"cell": {"a": 7.713, "b": 8.193, "c": 9.503, "alpha": 73.83, "beta": 70.59, "gamma": 68.42}, "sites": [["Cs", "2i", 0.0808, 0.1799, 0.1589], ["Cs", "2i", 0.3639, 0.5473, 0.3166], ["Ti", "2i", 0.3772, 0.0477, 0.6699], ["Te", "2i", 0.1485, 0.3527, 0.7282], ["Te", "2i", 0.3931, 0.8214, 0.9145], ["Se", "2i", 0.3048, 0.9328, 0.4894]], "relaxed_in": "r²SCAN+rVV10", "before_relaxation": {"source": "a guess, made by putting other elements into another crystal's structure, and relaxing or resizing it with learned potentials", "space_group": "P-1", "cell": {"a": 7.804, "b": 8.358, "c": 9.609, "alpha": 74.19, "beta": 69.85, "gamma": 67.56}, "sites": [["Cs", "2i", 0.0791, 0.1783, 0.1592], ["Cs", "2i", 0.3578, 0.553, 0.3196], ["Ti", "2i", 0.3797, 0.0462, 0.6701], ["Te", "2i", 0.1515, 0.3494, 0.7318], ["Te", "2i", 0.3968, 0.8198, 0.9093], ["Se", "2i", 0.3042, 0.9388, 0.4915]]}}, "values": {"formation_energy_eV_per_atom": -1.257, "energy_above_hull_meV_per_atom": 32, "cohesive_energy_eV_per_atom": 3.62, "band_gap_eV": 1.02, "gap_is_direct": false, "least_direct_gap_eV": 1.04, "density_g_per_cm3": 4.15, "volume_Å3_per_atom": 43.19, "magnetic_order": "none", "formation_energy_with_spin_orbit_eV_per_atom": -1.254, "band_gap_with_spin_orbit_eV": 0.98, "least_direct_gap_with_spin_orbit_eV": 0.98, "dimensions_of_bonding": 3, "is_polar": false, "nearest_neighbours_Å": {"Ti–Se": 2.45, "Ti–Te": 2.54, "Cs–Se": 3.77}, "neighbours": {"Cs1": "2 Se at 3.80 and 3.82 Å and 5 Te at 3.83 to 3.95 Å", "Cs2": "2 Se at 3.77 and 4.14 Å and 5 Te at 3.78 to 4.00 Å", "Ti": "2 Se at 2.45 and 2.46 Å, 2 Te at 2.54 and 2.56 Å and 1 Ti at 3.30 Å [TiSe₂Te₂ tetrahedron, angles 96 to 115°]", "Te1": "1 Ti at 2.56 Å and 5 Cs at 3.84 to 4.00 Å", "Te2": "1 Ti at 2.54 Å and 5 Cs at 3.78 to 3.95 Å", "Se": "2 Ti at 2.45 and 2.46 Å (84° apart) and 4 Cs at 3.77 to 4.14 Å"}, "lowest_mixture_of_other_formulas": [{"formula": "Cs2TiTe3", "space_group": "Cmcm", "share_of_atoms": 0.5, "formation_energy_eV_per_atom": -1.151, "structure_is_by_analogy": true}, {"formula": "Cs2TiTeSe2", "space_group": "Cmcm", "share_of_atoms": 0.5, "formation_energy_eV_per_atom": -1.427, "structure_is_by_analogy": true}], "energy_above_that_mixture_meV_per_atom": 32}, "notes_on_the_results": {"notes": ["Through its 2 Te and 2 Se, Ti shares an edge with 1 Ti. That count leaves out Cs.", "The formation energy is relative to bcc Cs, ω-Ti (lower in r²SCAN+rVV10 than its usual form), trigonal Te and trigonal Se.", "The relaxed crystal is itself among the listed phases, one built by analogy with a form of Rb₂TiTe₂Se.", "No lower state came from starting with parallel or opposed spins.", "The band gap is indirect, from a point near k = (0.1, 0.32, 0.35) to Γ. The least direct gap lies at a point near k = (0.06, 0.29, 0.31). Here k is in the reciprocal axes of the conventional cell."], "on_the_method": {"known_error": "On compounds with a large volume per atom in our tests, it missed measured formation enthalpies by 0.06 eV per atom and volumes by 1.7% on average. Its competing phases and elements may have used any of our builds. Put on one zero, their energies agreed within 0.13 meV per atom in nine of ten, but about one magnetic run in fifty ended in another state."}}, "run_times": {"relaxation_and_ground_state": ["The learned potential PET-MAD, first guess at the structure, which DFT may not use (12 atoms): 11 s on 4 vCPUs (Intel Xeon).", "r²SCAN+rVV10 single point (12 atoms, 3×3×3 k-mesh, spin-polarised): 15 s on 16 vCPUs (Intel Xeon).", "r²SCAN+rVV10 single point, 3 runs (12 atoms, 12 k-points): from 13 s (light settings) to 37 s (spin-polarised, light settings) on 4 vCPUs (Intel Xeon), summing to 65 s.", "r²SCAN+rVV10 relaxation, 2 runs (12 atoms): 10 s (80 k-points, 2 steps) and 15 s (3×3×3 k-mesh, 7 steps) on 16 vCPUs.", "r²SCAN+rVV10 single point with band energies, 3 runs (12 atoms, 3×3×3 k-mesh): from 10 s (bands at 93 k-points) to 17 s (bands at 30 k-points) on 16 vCPUs, summing to 43 s.", "r²SCAN+rVV10+SOC single point with band energies (12 atoms, 12 k-points, bands at 14 k-points): 25 s on 16 vCPUs (Intel Xeon).", "Together these used 34 vCPU-minutes."]}}